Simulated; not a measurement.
{"formula": "ZnSiP2", "space_group": "I-42d", "property": "infrared spectrum", "method": {"name": "r²SCAN, from the harmonic vibrations at Γ and the Born charges", "program": "dft", "known_error": "In our tests of r²SCAN on 200 measured infrared and Raman lines of 41 crystals, half of the frequencies were within 1.6% and nine in ten within 7%, soft ones worst, but no intensity was compared with a measurement."}, "notes": ["By symmetry, the optical modes are A1 + 3B1, seen in Raman spectra alone; 3B2 + 6E, seen in both Raman and infrared spectra; and 2A2, seen in neither.", "The lines are at their harmonic, transverse frequencies. Stability away from Γ wasn't calculated. Only some are described one by one, mostly the strongest. Intensities are areas, averaged over directions and for a mole of the formula as it's written. A relative one has the largest as 100. Brackets give the direction of the field that is absorbed. Only the main shares of the kinetic energy are given. A line with no motion named may still stretch bonds.", "The remaining notes are on the crystal's structure and ground state.", "The gap in r²SCAN is typically 20 to 30% too narrow, by our tests."], "values": {"infrared_active_lines": 9, "strongest_line_cm-1": 487, "its_intensity_km_per_mol": 638, "total_intensity_km_per_mol": 1317, "highest_polar_longitudinal_frequency_cm-1": 511, "lines": [{"frequency_cm-1": 109, "symmetry": "E (⊥ c)", "relative_intensity": 0, "raman_active": true, "kinetic_energy": "Zn 75%, P 21%"}, {"frequency_cm-1": 188, "symmetry": "E (⊥ c)", "relative_intensity": 5, "raman_active": true, "kinetic_energy": "Zn 36%, P 33%, Si 31%"}, {"frequency_cm-1": 262, "symmetry": "E (⊥ c)", "relative_intensity": 6, "raman_active": true, "kinetic_energy": "P 40%, Si 32%, Zn 28%", "motion": "stretches Zn–P"}, {"frequency_cm-1": 326, "symmetry": "E (⊥ c)", "relative_intensity": 14, "raman_active": true, "kinetic_energy": "P 81%, Zn 19%", "motion": "stretches Zn–P"}, {"frequency_cm-1": 347, "symmetry": "B2 (∥ c)", "relative_intensity": 24, "raman_active": true, "kinetic_energy": "P 81%", "motion": "stretches Zn–P"}, {"frequency_cm-1": 457, "symmetry": "E (⊥ c)", "relative_intensity": 11, "raman_active": true, "kinetic_energy": "Si 58%, P 41%", "motion": "stretches Si–P"}, {"frequency_cm-1": 487, "symmetry": "E (⊥ c)", "relative_intensity": 100, "raman_active": true, "kinetic_energy": "Si 56%, P 44%", "motion": "stretches Si–P"}, {"frequency_cm-1": 487, "symmetry": "B2 (∥ c)", "relative_intensity": 47, "raman_active": true, "kinetic_energy": "P 54%, Si 46%", "motion": "stretches Si–P"}], "all_absorbing_lines_cm-1": [109, 151, 188, 262, 326, 347, 457, 487, 487], "their_relative_intensities": [0, 0, 5, 6, 14, 24, 11, 100, 47]}, "structure": {"cell": {"a": 5.377, "c": 10.466}, "sites": [["Zn", "4a", 0, 0, 0], ["Si", "4b", 0, 0, 0.5], ["P", "8d", 0.2668, 0.25, 0.125]], "relaxed_in": "r²SCAN", "starting_structure": "a calculated one from the Open Quantum Materials Database"}, "ground_state": {"method": "r²SCAN", "program": "dft", "energy_above_hull_meV_per_atom": 0, "magnetic_order": "none"}, "notes_on_the_results": {"notes": ["The Born charges, as means over directions and each element's atoms, are 1.63 for Zn, 2.19 for Si and −1.91 for P."]}, "run_times": {"this_property": ["r²SCAN DFPT Γ-point phonons, permittivity and Born charges with their ground state (8 atoms, 5×5×5 k-mesh, 6×6×6 k-mesh for the field's response in a reduced basis): 58 s on 16 vCPUs (AMD EPYC)."]}}